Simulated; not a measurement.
{"formula": "BaTiF6", "space_group": "R-3m", "property": "point defect", "of": {"defect": "Ti vacancy"}, "method": {"name": "r²SCAN supercell at one k-point, searched from several starting structures in PBEsol, corrected for its size, and set against HSE06's band edges", "program": "VASP 6.6.1, with our DFT code for the band edges and the permittivity, and pydefect 0.10.1 for the correction", "known_error": "This sort of defect wasn't checked systematically, but donors' levels deeper than 0.1 eV were 0.4 eV from measured ones on average, and anion vacancies' 0.6 eV; formation energies were 0.5 eV off for Schottky and Frenkel pairs, nearly all in halides, and a like calculation of neutral oxygen vacancies was 0.8 eV off."}, "notes": ["Charges from +2 to −4 were calculated, in a supercell of 64 atoms whose images lie 9.8 Å apart. There, at one mean-value k-point, away from Γ, VASP relaxed 49 defect structures with PBEsol, and then, with r²SCAN, the best at each charge that the defect held. A relaxation stops, often at its first step in the second functional, once it is predicted to gain under 4 meV more in the first or 8 meV in the second, and that gain is counted. One that runs out of steps may have up to 50 meV left. The size correction (after Kumagai and Oba) uses a static permittivity of 9.7 to 12.2 by axis.", "Only the nearest neighbours are listed, so longer bonds may be left out.", "The remaining notes are on the crystal's structure and ground state.", "The gap of a halide in r²SCAN is typically 25 to 35% too narrow, by our tests."], "caution": "Some of these results are doubtful; see the notes after them.", "values": {"stable_charges": null, "transition_levels": null, "formation_energy_with_fermi_level_at_valence_band_top_eV": null, "formation_energy_with_fermi_level_in_mid_gap_eV": null}, "structure": {"cell": {"a": 7.408, "c": 7.224}, "sites": [["Ba", "3a", 0, 0, 0], ["Ti", "3b", 0, 0, 0.5], ["F", "18h", 0.1163, 0.8837, 0.6562]], "relaxed_in": "r²SCAN", "starting_structure": "a calculated one from the Materials Project"}, "ground_state": {"method": "r²SCAN", "program": "our DFT code", "energy_above_hull_meV_per_atom": 0, "magnetic_order": "none"}, "notes_on_the_results": {"notes": ["The band edges are HSE06's, by our DFT code, 6.7 eV apart. Aligned by the mean electrostatic potential, HSE06's valence-band top lies 1.05 eV below r²SCAN's, and its conduction-band bottom 0.65 eV above r²SCAN's, whose gap is 5.01 eV with the supercell's settings. Unless it is said below, a deep level stays put while those edges move, so its depth changes by that edge's shift.", "The defect's levels aren't settled, since at a charge of +1, 0, −1 and −2 a run didn't finish or didn't settle, and at a charge of +2 the whole cell rearranged. Started from the same rearrangement, the perfect supercell gains nothing that matters in PBEsol, so the rearrangement is the defect's own, and reaches too far for this cell.", "The study goes on without counting those runs of the defect, so none of the numbers below is settled. That leaves no calculated state at a charge of +2, though one there may be stable. It may lie far lower, so any formation energy below may be far too high, and any charge beyond those that were calculated is a guess. As the Fermi level rises through the gap, the defect's charge goes from +1 to −1, then −3, then −4. (+1/−1) lies 2.28 eV above the valence-band top and 4.43 eV below the conduction-band bottom. It takes more than one electron at once (negative U), and there the charge 0 lies 0.44 eV higher. (−1/−3) isn't settled: it comes out 3.36 eV above the valence-band top and 3.35 eV below the conduction-band bottom, but would move towards the trapped hole's level by as much as that one is too deep, divided by its change of charge. The crossing (−1/−4) doesn't depend on that, and lies 3.86 eV above the valence-band top. (−3/−4) lies 4.84 eV above the valence-band top and 1.87 eV below the conduction-band bottom: its hole traps itself on a single F (one with 2 Ba neighbours). That comes from the closed shell's own orbital, counted from the band edge, which avoids the self-interaction that spreads such a carrier. This level moves with that edge, so HSE06's shift is no part of its depth.", "At a charge of −4, its 6 nearest F (at first 1.87 Å away) move about 0.45 Å outwards. At a charge of −1, with one unpaired electron and 98% of the atoms' spin on two F, one F atom nearby moves 2.3 Å, into the empty site, and then has 2 F at 1.67 to 1.72 Å. At a charge of +1, with one unpaired electron and 68% of the atoms' spin on one F, one F atom nearby moves 2.3 Å, into the empty site, and then has 2 F at 1.69 Å, while one other F atom moves 1.7 Å, and 5 atoms have between them formed 3 F–F bonds of 1.44 to 1.70 Å. At a charge of −3 the defect has the trapped hole. 93% of its orbital is on one F. The F's 2 bonds to Ba, of 2.39 to 2.48 Å, lengthen by between 0.37 and 0.46 Å. The angle between those two bonds closes from 145° to 119°.", "Formation energy, not settled: 4.95 eV with the Fermi level in mid-gap (3.74 eV at the valence-band top and −6.97 eV at the conduction-band bottom), under the conditions of growth that favour the defect most, with a chemical potential, counted from the element at 0 K, of −14.87 eV for Ti, in equilibrium with F₂ gas at 1000 K and 1 bar and solid BaF₂ from the Materials Project. Under the conditions that favour it least, it costs 13.32 eV more. Where the energy is below zero, the defect would form until it had moved the Fermi level.", "At a charge of −2 the defect can capture a hole from the valence-band top, which frees 3.55 eV. Its luminescence isn't settled, since its levels aren't, so these numbers are only for information. The atoms then rearrange, by 18.7 amu^½ Å in mass-weighted distance, and give 1.50 eV to phonons, so the emission peaks at 2.05 eV. Of that relaxation, 0.57 eV is the correction for the cell's size, mostly for the ions' polarisation beyond it. The motion and its forces are only those within the cell. An atom moves by 1.5 Å or more, so that distance is too long if a like site lies nearer. By the forces that set off that motion, the phonons' mean energy is 20 meV, and so the Huang–Rhys factor is 75. That makes the band 0.41 eV wide at half its height in the cold, and 0.67 eV at 300 K. The two states' parabolas cross 0.70 eV up, which is the classical barrier to capture without light. Any error in HSE06's gap passes into these energies. This capture is at the level (−1/−2), 3.55 eV above the valence-band top and 3.17 eV below the conduction-band bottom. That isn't among the levels above, since the state at a charge of −2 misses being stable by 0.18 eV where it comes nearest. In that state, one F atom nearby moves 2.5 Å, and then has 1 F at 1.67 Å, and 3 atoms have between them formed 2 F–F bonds of 1.68 Å.", "At a charge of +2, +1, 0, −1, −2 and −3 at least one starting structure didn't settle, or rearranged the whole cell, and is left out. At a charge of −2 or above, the vacancy's holes can bond the anions around it in many ways. So further starting structures brought those anions together, or moved one towards the empty site. The most promising new structures, if any, were also relaxed in r²SCAN, and count where it finds them clearly lower. A still lower one isn't ruled out.", "These further numbers aren't settled. A state at a charge of +2 isn't counted, since the whole cell rearranged. If it is counted, then by r²SCAN's own states, at +2, +1, 0, −1, −2, −3 and −4, without the trapped one, (+2/+1) lies 1.22 eV above the valence-band top."]}, "run_times": {"this_property": ["Our DFT code, r²SCAN single point (8 atoms, 100 k-points): 6 s on 4 vCPUs (AMD EPYC).", "Our DFT code, HSE06 single point with band energies (8 atoms, 54 k-points, bands at 1 k-point): 15 s on 16 vCPUs (AMD EPYC).", "Our DFT code, r²SCAN single point with band energies (8 atoms, 160 k-points, bands at 4 k-points): 6 s on 4 vCPUs (AMD EPYC).", "Our DFT code, r²SCAN DFPT Γ-point phonons, permittivity and Born charges with their ground state (8 atoms, 100 k-points, further k-points of its own for the field's response): 16 s on 16 vCPUs (AMD EPYC).", "pydefect, finite-size charge corrections, 52 runs: 2 to 5 s each on 4 vCPUs, summing to 1.9 min.", "Its runs, timed or not, include those on the perfect crystal, and any on an element, but not those behind its hull of competing phases."]}}